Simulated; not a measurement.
{"formula": "Li7TaO6", "space_group": "R3", "property": "vacancy", "of": {"defect": "Li vacancy", "site": ["Li", "9b", 0.0163, 0.7291, 0.564], "charge": 0}, "method": {"name": "r²SCAN supercell, relaxed in a fixed cell", "program": "dft", "known_error": "In 25 pure metals the vacancy's energy was 0.3 eV from the measured one on average and up to 1.1 eV off, and five vacancies other than O's in compounds with a gap were 0.2 to 1.1 eV too low; no alloy or metallic compound was checked, and of magnetic compounds only two oxides, whose O vacancies were 0.3 and 0.9 eV too high."}, "notes": ["It is in a supercell of 112 atoms that repeats every 11.0 Å.", "In the compound the chemical potential of Li is at most its element's, and wherever it is lower, the vacancy costs less by as much.", "Only the neutral defect was calculated, though in a crystal with a gap a charged one may cost less.", "An element's sites are numbered in the order in which the structure lists them.", "The values leave out spin–orbit coupling.", "The remaining notes are on the crystal's structure and ground state.", "In a wide-gap oxide of Ti, V, Nb, Ta, Mo or W, the gap in r²SCAN is typically 0 to 15% below the measured edge of absorption, by our tests."], "values": {"formation_energy_with_its_atom_put_in_its_element_eV": 4.19, "the_same_with_no_atom_moved_eV": 4.87, "element_as": "bcc Li (space group Im-3m)", "change_of_net_moment_muB": 1.0}, "structure": {"cell": {"a": 5.516, "c": 14.574}, "sites": [["Li", "3a", 0, 0, 0], ["Li", "9b", 0.0059, 0.3893, 0.4619], ["Li", "9b", 0.0163, 0.7291, 0.564], ["Ta", "3a", 0, 0, 0.3475], ["O", "9b", 0.0487, 0.6766, 0.0949], ["O", "9b", 0.0555, 0.3539, 0.932]], "relaxed_in": "r²SCAN", "starting_structure": "a calculated one from the Materials Project"}, "ground_state": {"method": "r²SCAN", "program": "dft", "energy_above_hull_meV_per_atom": 35, "magnetic_order": "none"}, "notes_on_the_results": {"notes": ["Of the sites that DFT relaxed, the cheapest is Li3.", "Relaxing moves the nearest atoms: 4 O by 0.13 Å outwards on average.", "The crystal's gap in r²SCAN is 5.01 eV, and the vacancy leaves 1.0 empty states about 0.3 eV above the valence band.", "A learned potential (PET-OMat) gave DFT its first guesses, and found no other low minimum by pushing the atoms around this vacancy. Also relaxed: Li2, 0.21 eV higher (its largest move is Li's 0.66 Å and its shortest new contact is Li–O at 1.93 Å); Li1, 0.30 eV higher (its largest move is Li's 0.30 Å and its shortest new contact is Li–Li at 3.16 Å)."]}, "run_times": {"this_property": ["The learned potential PET-OMat, relaxations of a supercell with a vacancy (111 atoms, 3 defect positions): 2.6 min on 16 vCPUs (AMD EPYC).", "r²SCAN relaxation in a fixed cell, 9 runs (9 k-points): from 26 s (111 atoms, 5 steps) to 5.7 min (111 atoms, spin-polarised, 17 steps) on 16 vCPUs (AMD EPYC), summing to 14 min.", "r²SCAN single point, 13 runs (111 atoms, spin-polarised): from 31 s (9 k-points) to 82 s (16 k-points) on 16 vCPUs (AMD EPYC), summing to 14 min.", "r²SCAN single point, 2 runs (14 atoms): 7 s (72 k-points) and 8 s (128 k-points) on 4 vCPUs (AMD EPYC).", "Together these used 8.2 vCPU-hours.", "Its runs, timed or not, include those on the perfect crystal, but not any shared ones behind its element's energy."]}}